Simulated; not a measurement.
{"formula": "SrBe2N2", "space_group": "I4/mcm", "property": "doping limits", "method": {"name": "r²SCAN supercells of the charged native defects, at one k-point, corrected for their size, and set against HSE06's band edges", "program": "VASP 6.6.1, with our DFT code for the band edges and the permittivity, and pydefect 0.10.1 for the correction", "known_error": "Where two crystals' limits differed by 0.75 eV or more, the one with the lower value had reached the higher measured carrier density in 26 of 26 p-type pairs, mostly against three oxides, and 36 of 47 n-type ones, and in wide gaps the limits can be too hopeful by 0.7 eV or more."}, "notes": ["The limits are from vacancies of Sr, Be and N; interstitial Sr, Be and N; the antisites N on Sr, N on Be, Sr on N and Be on N. Net charges are in brackets, with any spin. With its electrons paired, each is taken at its usual charges, or, if it has none, at growing charges of both signs, up to one that is too great for it, and beyond 4 only as far as its ions' full charges lead. Unpaired electrons are tried where one of those states has a level for them. A listed state needn't be the defect's stable one anywhere in the gap, and at a high charge may include carriers that the host traps beside it. The supercell has 80 atoms, and its images lie 10.9 Å apart. There, at one mean-value k-point, away from Γ, VASP relaxed 93 defect structures with PBEsol, and then, with r²SCAN, each defect's best at each charge that it held. A relaxation stops, often at its first step in the second functional, once it is predicted to gain under 4 meV more in the first or 8 meV in the second, and that gain is counted. One that runs out of steps may have up to 50 meV left. The size correction (after Kumagai and Oba) uses a static permittivity of 10.3 to 15.2 by axis.", "A limit is the Fermi level at which the first of these native defects costs nothing, and says nothing of whether a dopant dissolves or is shallow.", "The remaining notes are on the crystal's structure and ground state.", "The gap in r²SCAN is typically 20 to 30% too narrow, by our tests."], "structure": {"cell": {"a": 5.598, "c": 7.564}, "sites": [["Sr", "4a", 0, 0, 0.25], ["Be", "8h", 0.127, 0.627, 0], ["N", "8h", 0.3321, 0.8321, 0]], "relaxed_in": "r²SCAN", "starting_structure": "a measured one from the Crystallography Open Database"}, "values": {"host_band_gap_eV": 3.06, "p_type_limit_above_valence_band_eV": 0.39, "n_type_limit_below_conduction_band_eV": -0.96, "growth_for_these_limits": "the best for each doping"}, "ground_state": {"method": "r²SCAN", "program": "our DFT code", "energy_above_hull_meV_per_atom": 0, "magnetic_order": "none"}, "notes_on_the_results": {"notes": ["Aligned by the mean electrostatic potential, HSE06's valence-band top lies 0.67 eV below r²SCAN's, and its conduction-band bottom 0.07 eV above r²SCAN's, whose gap is 2.33 eV with the supercell's settings. The chemical potentials are bounded by the crystal's competing phases, calculated in our DFT code with r²SCAN at 0 K, and by N₂ at 1000 K and 1 bar, with free energies from CODATA and the NIST-JANAF tables. Any lower form of its own formula is ignored.", "p-type limit: 0.39 eV, counted from the valence-band top into the gap. With the Fermi level there, interstitial Be (2+) costs nothing. This is in the growth that favours p-type doping most, with chemical potentials, counted from the elements at 0 K, of −0.55 eV for Sr, −1.75 eV for Be and −1.03 eV for N, in equilibrium with N₂ gas at 1000 K and 1 bar and solid Sr₂BeN₂ (structure by analogy). The limit depends on how stable solid Sr₂BeN₂ really is, for which only a predicted structure was used.", "In that growth, with the Fermi level at the valence-band top, the formation energies, in the order in which the donors would pin it, are −0.78 eV for interstitial Be (2+), −0.63 eV for the N vacancy (3+), −0.12 eV for the N vacancy (2+, spin 1/2), 0.93 eV for Be on N (5+), 0.79 eV for Be on N (4+, spin 1/2), 1.12 eV for Be on N (3+), 2.04 eV for Sr on N (5+), 2.19 eV for Sr on N (4+, spin 1/2), 1.80 eV for N on Be (3+), 1.40 eV for interstitial Sr (2+), 2.15 eV for interstitial N (3+), 3.00 eV for Sr on N (3+), 1.01 eV for the N vacancy (+), 2.52 eV for interstitial N (2+, spin 1/2), 2.52 eV for N on Be (2+, spin 1/2), 2.72 eV for Be on N (2+, spin 1/2), 2.44 eV for interstitial N (+, spin 1), 4.93 eV for Sr on N (2+, spin 1/2), 3.51 eV for N on Be (+), 3.95 eV for interstitial Sr (+, spin 1/2), 4.99 eV for Be on N (+), 7.32 eV for N on Sr (+) and 7.53 eV for Sr on N (+). Where a defect costs more at a greater charge, by these energies it never takes that charge with the Fermi level in the gap. Interstitial Be (2+) has 4 N at 1.85 Å and 4 Be at 2.07 Å.", "n-type limit: −0.96 eV, counted from the conduction-band bottom into the gap, and so inside the band. Only with the Fermi level there would the Sr vacancy (2−) cost nothing. This is in the growth that favours n-type doping most, with chemical potentials, counted from the elements at 0 K, of 0.00 eV for Sr, −0.06 eV for Be and −3.00 eV for N, in equilibrium with elemental Sr and solid SrBe₁₃ from the Materials Project.", "In that growth, with the Fermi level at the conduction-band bottom, the formation energies, in the order in which the acceptors would pin it, are 1.92 eV for the Sr vacancy (2−), 2.11 eV for the Be vacancy (2−), 4.00 eV for interstitial N (3−), 7.58 eV for N on Sr (5−), 7.39 eV for N on Sr (4−, spin 1/2), 4.06 eV for interstitial N (2−, spin 1/2), 6.63 eV for N on Sr (3−), 9.02 eV for N on Be (3−), 9.98 eV for Sr on N (3−), 3.38 eV for the Be vacancy (−, spin 1/2), 7.20 eV for N on Sr (2−, spin 1/2), 3.72 eV for interstitial N (−), 8.23 eV for N on Be (2−, spin 1/2), 4.43 eV for Be on N (−), 9.00 eV for Sr on N (2−, spin 1/2), 8.32 eV for Sr on N (−), 8.43 eV for N on Be (−) and 8.56 eV for N on Sr (−, spin 1). Where a defect costs more at a greater charge, by these energies it never takes that charge with the Fermi level in the gap. Around the Sr vacancy (2−), its 8 nearest N (at first 2.81 Å away) move about 0.15 Å outwards, and its 8 nearest Be (at first 2.91 Å away) move about 0.05 Å inwards.", "HSE06 often falls short in a gap this wide. DD-RSH-CAM, a hybrid whose exact exchange follows the crystal's screening in r²SCAN, puts the band edges 3.8 eV apart, by our DFT code and without spin–orbit coupling. With its edges in place of HSE06's, the same defects would give a p-type limit of 0.91 eV and an n-type limit of −0.71 eV. In our tests on four oxides and nitrides, published n-type limits lay within about 0.2 eV of DD-RSH-CAM's, and three p-type ones between the two hybrids'.", "N on Sr (3+) and N on Sr (2+) are left out, since each doesn't hold that charge here, and takes electrons from the valence band or from distant atoms. The N vacancy (3−), the N vacancy (−), the N vacancy (2−), N on Be (5−), N on Be (4−), Be on N (3−) and Be on N (2−) are left out, since each doesn't hold that charge here, and gives electrons to the conduction band or to distant atoms. Whether a defect holds a charge was tested only in PBEsol or r²SCAN, so a state that is left out might be held with the Fermi level between r²SCAN's band edge and HSE06's. Both limits lie beyond r²SCAN's own band edges, so such a state could pin the Fermi level sooner. A hole or an electron in a wide orbital that is made of a band's own states is taken to move with that band's edge from r²SCAN to HSE06. The formation energies above include that change, which is 0.13 eV for Sr on N (−), 0.26 eV for Sr on N (3−) and 0.20 eV for Sr on N (2−, spin 1/2). Far inside a band, a charge state that wasn't calculated can form first. So may one that the defect doesn't hold at the band's edge. Such a limit can therefore be too hopeful, by up to about 1 eV."]}, "run_times": {"this_property": ["Our DFT code, r²SCAN single point (10 atoms, 75 k-points): 5 s on 4 vCPUs (Intel Xeon 6975P-C).", "Our DFT code, HSE06 single point with band energies (10 atoms, 75 k-points, bands at 6 k-points): 44 s on 16 vCPUs (AMD EPYC).", "Our DFT code, r²SCAN single point with band energies (10 atoms, 6×6×6 k-mesh, bands at 4 k-points): 7 s on 4 vCPUs (Intel Xeon 6975P-C).", "Our DFT code, r²SCAN DFPT Γ-point phonons, permittivity and Born charges with their ground state (10 atoms, 5×5×5 k-mesh, further k-points of its own for the field's response): 14 s on 16 vCPUs (AMD EPYC).", "pydefect, finite-size charge corrections, 138 runs: 2 to 3 s each on 4 vCPUs, summing to 4.7 min.", "Our DFT code, r²SCAN DFPT permittivity and Born charges with their ground state (10 atoms, 5×5×5 k-mesh, further k-points of its own for the field's response): 5 s on 16 vCPUs (AMD EPYC).", "Our DFT code, RPA@r²SCAN dielectric matrix at one q-point with its ground state (10 atoms, 4 k-points, 1,064 empty bands, 150 eV screening cutoff): 7 s on 16 vCPUs (AMD EPYC).", "Our DFT code, DD-RSH-CAM single point (10 atoms, 75 k-points): 14 s on 16 vCPUs (AMD EPYC).", "Our DFT code, DD-RSH-CAM's screened stand-in single point with band energies (10 atoms, 75 k-points, bands at 6 k-points): 35 s on 16 vCPUs (AMD EPYC).", "Its runs, timed or not, include those on the perfect crystal, and any on an element, but not those behind its hull of competing phases."]}}